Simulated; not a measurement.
{"formula": "CuCoCl3", "space_group": "C2/m", "property": "relaxed structure and formation energy", "method": {"name": "r²SCAN+U+rVV10 (U = 2.3 eV on Co)", "program": "dft", "known_error": "On oxides and halides with a U in our tests, it missed measured formation enthalpies by 0.03 eV per atom and volumes by 2% on average. Its competing phases and elements may have used any of our builds. Put on one zero, their energies agreed within 0.13 meV per atom in nine of ten, but about one magnetic run in fifty ended in another state."}, "notes": ["A learned potential took the relaxation's first steps, and DFT finished it. No distortion of lower symmetry was looked for, except any that an order of spins or orbitals brings, so the crystal may be unstable against one.", "The hull is built from a list of measured and predicted phases of these elements, in the same method. Most of those were relaxed by a learned potential and then loosely by DFT, which in a few left the potential's cell as it was.", "The energies of the metals with a U, and of O₂, F₂ and Cl₂, each have a shift that is fitted to measured formation enthalpies.", "A label such as Cl1 counts that element's sites, in the structure's order.", "The formation energy is relative to fcc Cu, Co's fitted energy and Cl₂'s fitted energy.", "Our list of phases has no other structure of this formula, so none was compared.", "r²SCAN binds monovalent Cu in halides too weakly against divalent Cu and the metal, by 0.3 to 0.5 eV for each Cu atom in our tests against measurement. So it makes the real CuCl, CuBr and CuI unstable, and halides with less Cu too stable.", "Its gap is called direct or indirect in the zone of the magnetic cell, which is twice as large as the crystal's primitive cell and folds its bands.", "In our tests on five chlorides and bromides, the gap in r²SCAN with a U was up to 1.5 eV too narrow.", "r²SCAN+U+rVV10 can choose the wrong magnetic order, or give one to a crystal that really has none."], "caution": "Some of these results are doubtful; see the notes after them.", "values": {"formation_energy_eV_per_atom": -0.779, "energy_above_hull_meV_per_atom": 88, "band_gap_eV": 1.21, "gap_is_direct": false, "least_direct_gap_eV": 1.27, "density_g_per_cm3": 3.35, "volume_Å3_per_atom": 22.66, "magnetic_order": "antiferromagnetic", "kind_of_order_is_decided_in_this_method": true, "net_moment_μB_per_formula_unit": 0.0, "dimensions_of_bonding": 2, "is_polar": false, "nearest_neighbours_Å": {"Cu–Cl": 2.21, "Co–Cl": 2.22}, "neighbours": {"Cu": "4 Cl (1 at 2.21, 2 at 2.30 and 1 at 2.46 Å) [CuCl₄ tetrahedron, uneven bonds, angles 102 to 118°]", "Co": "4 Cl (1 at 2.22, 1 at 2.28 and 2 at 2.32 Å) [CoCl₄ tetrahedron, angles 106 to 113°]", "Cl1": "2 Co at 2.32 Å and 1 Cu at 2.46 Å", "Cl2": "1 Cu at 2.21 Å and 1 Co at 2.22 Å (Cu–Cl–Co 111°)", "Cl3": "1 Co at 2.28 Å and 2 Cu at 2.30 Å"}, "shortest_distances_of_other_pairs_Å": {"Cu–Co": 3.65, "Cu–Cu": 3.71, "Co–Co": 3.71}, "lowest_mixture_of_other_formulas": [{"formula": "CoCl2", "space_group": "R-3m", "share_of_atoms": 0.6, "formation_energy_eV_per_atom": -1.06, "structure_is_from": "the Materials Project"}, {"formula": "Cu3Cl4", "space_group": "I-42m", "share_of_atoms": 0.35, "formation_energy_eV_per_atom": -0.661, "structure_is_from": "OQMD"}, {"formula": "Cu", "share_of_atoms": 0.05}], "energy_above_that_mixture_meV_per_atom": 88}, "structure": {"cell": {"a": 13.843, "b": 3.706, "c": 8.926, "beta": 98.21}, "sites": [["Cu", "4i", 0.1392, 0, 0.256], ["Co", "4i", 0.3906, 0, 0.1768], ["Cl", "4i", 0.1334, 0, 0.9797], ["Cl", "4i", 0.2946, 0, 0.3555], ["Cl", "4i", 0.4521, 0, 0.7052]], "relaxed_in": "r²SCAN+U+rVV10 (U = 2.3 eV on Co)", "before_relaxation": {"source": "a calculated one from the Alexandria database", "space_group": "C2/m", "cell": {"a": 13.97, "b": 3.75, "c": 9.486, "beta": 98.52}, "sites": [["Cu", "4i", 0.1413, 0, 0.2303], ["Co", "4i", 0.3931, 0, 0.1725], ["Cl", "4i", 0.1312, 0, 0.9701], ["Cl", "4i", 0.2947, 0, 0.3345], ["Cl", "4i", 0.4489, 0, 0.7248]]}}, "notes_on_the_results": {"notes": ["Through its 4 Cl, Cu shares corners with 2 Cu (Cu–Cl–Cu 108°) and 5 Co. Through its 4 Cl, Co shares corners with 5 Cu and 2 Co (Co–Cl–Co 106°).", "The strongest bonds, judged by their lengths, form layers, and the shortest contact between those is Cl–Cl at 3.54 Å.", "Occupations of the d shells' natural orbitals, out of 1 for each spin, with U = 2.3 eV on Co: Co, majority 1.00 × 4, 0.99 and minority 0.99 × 2, 0.15, 0.12, 0.11.", "The electrons with a U may settle in several states, and this is the lowest that a search found in this cell."]}, "run_times": {"relaxation_and_ground_state": ["The learned potential PET-OMat, first guess at the structure, which DFT may not use (10 atoms): 13 s on 4 vCPUs (AMD EPYC).", "r²SCAN+U+rVV10 single point, 8 runs (10 atoms): from 11 s (36 k-points, light settings) to 37 s (48 k-points, spin-polarised) on 4 vCPUs, summing to 2.4 min.", "r²SCAN+U+rVV10 single point, 12 runs (20 atoms, spin-polarised, light settings): from 5 s (18 k-points) to 15 s (20 k-points) on 16 vCPUs, summing to 2.3 min.", "r²SCAN+U+rVV10 search for the lowest filling of the orbitals, 2 runs (spin-polarised, light settings): 35 s (20 atoms, 8 k-points) and 89 s (10 atoms, 15 k-points) on 4 vCPUs (Intel Xeon).", "r²SCAN+U+rVV10 relaxation, 4 runs (spin-polarised): from 24 s (10 atoms, 200 k-points, 2 steps) to 57 s (20 atoms, 120 k-points, 3 steps) on 16 vCPUs (Intel Xeon), summing to 2.2 min.", "r²SCAN+U+rVV10 single point with band energies, 2 runs (20 atoms, 120 k-points, spin-polarised): 60 s (bands at 90 k-points) and 66 s (bands at 39 k-points) on 16 vCPUs (Intel Xeon).", "Together these used 2.1 vCPU-hours."]}}